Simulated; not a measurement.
{"material": "amorphous Al₅₉Si₃₃Sr₈ oxide", "family": "silicate glasses and oxynitrides", "design": {"base": "Al", "second": "Si", "second_percent": 33, "third": "Sr", "third_percent": 8, "fourth": null, "fourth_percent": 0, "nitrogen": 0}, "nominal_atomic_percent": {"Al": 22.48, "O": 61.9, "Si": 12.57, "Sr": 3.05}, "method": "One cell of this glass, which learned potentials quenched from the melt and DFT then relaxed. One cell's values scatter about the glass's. Springs kept the hot anions from pairing. So fast a quench leaves more disorder than a real glass has, and the composition may really crystallise or unmix. VASP then calculated the cells in r²SCAN+rVV10 at one k-point, without spin. A cell counts as relaxed if no force is over 0.15 eV/Å. A learned potential proposes how the ions follow a strain or a field, and directions in which it slides are pinned. That can leave one cell's modulus a fifth too high. The moduli are Voigt's averages, an upper bound. Neighbours are counted within 1.32 times the cation's usual distance to its three nearest anions, and their means are over the cations. The mean bond length averages each kind of bond's median. The formation energy is from the elements' crystals and molecules, whose runs had their own cutoff and k-meshes, with no correction. The electrons' responses are plain r²SCAN's. The spectrum is of independent electrons on a finer mesh, with the empty bands raised by HSE06's shift. Tauc's line is fitted where α is 30,000 to 200,000 per cm, and no gap is given where it ends well below the cells' lowest transitions. The index is at 633 nm, from ε∞ in a finite field, with that spectrum's dispersion.", "check_against_measurements": {"summary": "Against measurements on dense films and bulk glasses of oxides and oxynitrides, this method's mean error, and its root-mean-square error in a change, were: density 1% low and 5% (45 cases); Young's modulus 18% low and 21% (29 cases); index 1% high and 3% (34 cases); dielectric constant κ 3% low and 37% (76 cases); Tauc gap 13% low and 23% (31 cases, and 1 with no value). Over amorphous materials of all sorts, they were 1% high and 2% for 50 bond lengths, and 1% high and 13% for 53 coordination numbers. No formation energy or thermal conductivity was compared.", "properties": {"density": {"bar": "met", "least_change_taken_as_resolved": "12%"}, "Young's modulus": {"bar": "missed, with an error in a change of 21% (23% among films), against a bar of 11% and 64% for predicting no change", "least_change_taken_as_resolved": "26%"}, "refractive index": {"bar": "missed, with an error in a change of 4.1% among films, against a bar of 3.5% and 19% for predicting no change", "least_change_taken_as_resolved": "7%"}, "dielectric constant κ": {"bar": "missed, with an error in a change of 37% (45% among films), against a bar of 15% and 90% for predicting no change", "least_change_taken_as_resolved": "45%"}, "Tauc gap": {"bar": "missed, with an error in a change of 23%, against a bar of 9% and 39% for predicting no change", "least_change_taken_as_resolved": "26%"}, "mean bond length": {"bar": "missed, with an error in a change of 2.7% among films, against a bar of 2% and 22% for predicting no change", "least_change_taken_as_resolved": "4%"}, "mean coordination number": {"bar": "missed, with an error in a change of 13% (15% among films), against a bar of 10% and 69% for predicting no change", "least_change_taken_as_resolved": "17%"}}}, "atoms_in_the_cell": {"Al": 22, "O": 60, "Si": 12, "Sr": 3}, "density_g_per_cm3": 3.121, "youngs_modulus_gpa": 98.27, "mean_coordination": 4.649, "mean_bond_length_angstrom": 1.885, "formation_energy_ev_per_atom": -3.138, "static_dielectric_constant": 7.672, "refractive_index": 1.634, "tauc_gap_ev": 6.089, "bulk_modulus_gpa": 74.47, "shear_modulus_gpa": 38.385, "electronic_dielectric_constant": 2.634, "hse06_gap_between_levels_at_gamma_ev": 5.55, "failures": [], "structure_from_the_learned_potential": {"cubic_cell_side_angstrom": 10.49, "positions_angstrom": {"Al": [[5.759, 0.485, 0.857], [6.678, 6.888, 9.968], [5.492, 4.207, 3.761], [5.201, 4.712, 0.628], [2.801, 10.383, 0.801], [8.903, 8.023, 4.709], [4.385, 1.819, 4.531], [9.935, 0.901, 5.232], [1.201, 2.755, 0.078], [7.399, 2.4, 5.725], [7.84, 8.692, 1.789], [3.646, 0.582, 8.073], [7.304, 6.083, 2.726], [1.164, 8.632, 8.648], [4.091, 8.521, 8.974], [5.184, 8.072, 1.396], [3.4, 4.502, 6.06], [8.456, 1.331, 2.687], [2.173, 7.773, 1.905], [3.058, 2.368, 2.055], [2.422, 6.567, 7.869], [8.081, 9.919, 6.871]], "O": [[1.774, 1.396, 1.026], [0.628, 10.216, 9.071], [1.526, 6.258, 1.331], [5.479, 3.055, 0.229], [6.864, 7.033, 1.202], [3.531, 8.762, 1.387], [4.159, 0.925, 1.415], [1.682, 8.053, 7.07], [8.988, 10.103, 2.412], [7.209, 1.069, 7.013], [5.133, 7.205, 2.954], [7.202, 1.574, 1.35], [3.938, 5.892, 0.667], [5.863, 5.393, 9.461], [4.401, 9.524, 7.431], [8.018, 4.024, 0.469], [4.754, 0.186, 5.169], [0.424, 0.16, 3.943], [9.436, 2.669, 2.284], [3.108, 2.899, 5.437], [4.366, 8.07, 5.303], [1.172, 9.275, 1.755], [10.399, 8.106, 3.672], [8.35, 1.498, 4.496], [9.929, 0.907, 7.016], [2.755, 1.218, 3.766], [8.901, 6.467, 5.612], [4.885, 1.765, 7.918], [6.906, 5.299, 4.379], [6.085, 4.811, 2.174], [6.18, 0.338, 9.641], [2.572, 7.314, 3.623], [3.409, 10.23, 9.6], [6.719, 9.006, 6.156], [4.56, 4.349, 7.319], [2.119, 0.799, 7.237], [2.648, 3.724, 0.611], [8.468, 9.235, 8.368], [9.139, 9.574, 5.509], [1.956, 5.363, 9.216], [5.884, 2.82, 4.963], [2.536, 7.838, 9.397], [0.474, 2.394, 5.168], [7.394, 2.48, 9.094], [6.259, 9.519, 1.71], [1.808, 3.479, 3.133], [0.044, 4.065, 0.436], [4.213, 5.376, 4.618], [10.434, 7.467, 9.038], [5.422, 8.107, 10.028], [9.011, 5.323, 2.457], [2.029, 5.453, 6.478], [8.823, 8.571, 0.38], [7.851, 7.74, 3.325], [8.162, 3.922, 6.261], [0.723, 2.379, 8.922], [6.607, 5.958, 6.95], [4.447, 2.947, 3.051], [8.128, 6.723, 9.111], [4.271, 6.85, 7.911]], "Si": [[1.851, 2.469, 4.389], [8.993, 8.098, 9.353], [0.686, 0.985, 8.063], [7.054, 2.782, 0.164], [0.009, 9.536, 2.871], [2.428, 5.37, 0.29], [4.099, 6.972, 4.125], [7.656, 5.417, 5.83], [9.303, 4.055, 1.494], [6.353, 1.389, 8.436], [5.329, 5.599, 7.888], [5.19, 9.335, 5.969]], "Sr": [[2.187, 9.467, 5.26], [10.002, 4.931, 8.574], [0.65, 5.582, 3.95]]}}, "structure_relaxed_by_dft": {"cubic_cell_side_angstrom": 10.464, "positions_angstrom": {"Al": [[5.744, 0.49, 0.86], [6.658, 6.864, 9.944], [5.486, 4.188, 3.75], [5.171, 4.69, 0.633], [2.781, 10.356, 0.804], [8.897, 8.004, 4.696], [4.379, 1.806, 4.511], [9.902, 0.892, 5.217], [1.199, 2.751, 0.071], [7.38, 2.393, 5.718], [7.826, 8.667, 1.788], [3.622, 0.585, 8.051], [7.282, 6.071, 2.722], [1.164, 8.618, 8.636], [4.078, 8.503, 8.951], [5.177, 8.054, 1.396], [3.388, 4.482, 6.043], [8.431, 1.334, 2.679], [2.169, 7.755, 1.896], [3.051, 2.358, 2.046], [2.408, 6.55, 7.843], [8.079, 9.903, 6.864]], "O": [[1.762, 1.396, 1.024], [0.609, 10.194, 9.062], [1.505, 6.246, 1.325], [5.463, 3.043, 0.21], [6.856, 7.023, 1.201], [3.529, 8.742, 1.385], [4.145, 0.919, 1.412], [1.677, 8.046, 7.053], [8.957, 10.085, 2.403], [7.184, 1.062, 6.989], [5.135, 7.18, 2.948], [7.183, 1.58, 1.349], [3.922, 5.889, 0.672], [5.839, 5.372, 9.442], [4.382, 9.503, 7.411], [8.009, 4.026, 0.458], [4.747, 0.172, 5.137], [0.425, 0.172, 3.922], [9.423, 2.662, 2.277], [3.1, 2.88, 5.425], [4.364, 8.028, 5.305], [1.178, 9.266, 1.732], [10.387, 8.092, 3.651], [8.318, 1.495, 4.479], [9.872, 0.899, 7.005], [2.747, 1.208, 3.75], [8.889, 6.453, 5.599], [4.866, 1.762, 7.898], [6.887, 5.287, 4.368], [6.071, 4.793, 2.165], [6.169, 0.33, 9.621], [2.572, 7.296, 3.611], [3.384, 10.201, 9.572], [6.714, 8.98, 6.162], [4.542, 4.328, 7.304], [2.093, 0.787, 7.213], [2.651, 3.714, 0.605], [8.447, 9.216, 8.363], [9.126, 9.555, 5.489], [1.953, 5.342, 9.18], [5.865, 2.816, 4.959], [2.527, 7.811, 9.38], [0.468, 2.379, 5.165], [7.385, 2.474, 9.061], [6.25, 9.5, 1.709], [1.803, 3.473, 3.122], [0.058, 4.069, 0.436], [4.201, 5.35, 4.604], [10.415, 7.44, 9.003], [5.408, 8.088, 10.002], [8.986, 5.317, 2.462], [2.021, 5.448, 6.443], [8.841, 8.531, 0.402], [7.837, 7.723, 3.325], [8.143, 3.911, 6.257], [0.707, 2.384, 8.893], [6.59, 5.949, 6.936], [4.442, 2.933, 3.035], [8.108, 6.702, 9.09], [4.256, 6.835, 7.891]], "Si": [[1.84, 2.455, 4.378], [8.979, 8.075, 9.338], [0.662, 0.985, 8.044], [7.043, 2.783, 0.158], [0.01, 9.524, 2.846], [2.414, 5.362, 0.286], [4.095, 6.946, 4.116], [7.641, 5.406, 5.818], [9.289, 4.055, 1.492], [6.336, 1.381, 8.414], [5.311, 5.58, 7.87], [5.184, 9.303, 5.958]], "Sr": [[2.189, 9.44, 5.236], [9.959, 4.922, 8.555], [0.657, 5.571, 3.961]]}}, "run_times": ["melt and quench on the learned potential PET-MAD-S 1.6 (with VASP's single points, to correct its pressure), 6 runs (97 to 100 atoms): 2,839 to 3,042 s each on 4 vCPUs (Intel Xeon).", "r²SCAN+rVV10 relaxation in VASP, 6 runs (97 to 100 atoms): 169 to 435 s each on 16 vCPUs (AMD EPYC, Intel Xeon).", "r²SCAN response to a field in VASP, 4 runs (97 to 100 atoms): 536 to 1,272 s each on 16 vCPUs (AMD EPYC, Intel Xeon).", "r²SCAN+rVV10 force constants in VASP, 4 runs (97 to 100 atoms): 518 to 617 s each on 16 vCPUs (AMD EPYC, Intel Xeon).", "r²SCAN+rVV10 elastic constants in VASP, 6 runs (97 to 100 atoms): 568 to 1,647 s each on 16 vCPUs (AMD EPYC, Intel Xeon).", "HSE06 levels in VASP, 4 runs (97 to 100 atoms): 119 to 171 s each on 16 vCPUs (AMD EPYC, Intel Xeon).", "r²SCAN optical spectrum in VASP, 4 runs (97 to 100 atoms): 369 to 944 s each on 16 vCPUs (AMD EPYC, Intel Xeon)."]}